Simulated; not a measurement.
{"title": "Later ligand exchange, on hydroxylated monoclinic HfO₂(001), with 7.6 bridging OH per nm²: first InMe₃ binds at O–H and loses Me as CH₄; and in this step the grafted group loses Me as CH₄ to another O–H", "sort": "later ligand exchange", "process": "Steps of this sort occur in a precursor's half-cycle of atomic layer deposition. These molecules and this surface are one of many combinations that were calculated for comparison, and need not be a working process.", "equation": "O–H* + O–InMe₂* → (O)₂InMe* + CH₄", "notation": "A star marks what is bound to the surface. The atoms before a grafted atom count the surface's hydrogens that its ligands have taken, and it may be bonded to more. Me is methyl.", "surface": "hydroxylated monoclinic HfO₂(001), with 7.6 bridging OH per nm², carrying the product of O–H* + InMe₃ → O–InMe₂* + CH₄. Its In atom is bonded to two O of the face's own", "molecules": ["InMe₃, trimethylindium (TMIn)", "CH₄, methane"], "series": [{"series": "on several surfaces: first InMe₃ binds at X–H and loses Me as CH₄; and in this step the grafted group loses Me as CH₄ to another X–H", "what_changes": "the surface", "here": "hydroxylated monoclinic HfO₂(001), with 7.6 bridging OH per nm²"}, {"series": "on hydroxylated monoclinic HfO₂(001), with 7.6 bridging OH per nm²: first MMe₃ binds at O–H and loses Me as CH₄; and in this step the grafted group loses Me as CH₄ to another O–H", "what_changes": "the central atom M", "here": "In"}, {"series": "on hydroxylated monoclinic HfO₂(001), with 7.6 bridging OH per nm²: InMe₃ loses one Me after another, the first as it arrives from the gas", "what_changes": "the number of ligands already lost", "here": 1}], "method": {"slab": "The slab was cut from the bulk crystal, with 4 trilayers, of which the lowest is held. Water was split on it, at places that were sought with the learned potential PET-MAD and ranked in r²SCAN+rVV10. Its back has the same ending, which is held too. The cell has r²SCAN+rVV10's own lattice constants. For this record DFT relaxed all but the 36 held atoms of the slab's 128 (Hf₃₂InC₂H₂₁O₇₂), in a periodic cell of 10.18 by 10.37 Å at 90° (1.06 nm²) that is 27.5 Å high. Any DFT that went into making the slab beforehand, as for its lattice constants, was done in our DFT code, another plane-wave PAW code.", "dft": "Plane-wave PAW DFT in VASP 6.6.1, with a cutoff of 500 eV, the Γ point alone, Gaussian smearing of 0.01 eV and a dipole correction. Each gas is one molecule in a box, at the same cutoff. The PAW datasets are VASP's C_GW_new, H_GW, Hf_sv_GW, In_d and O_GW_new, whose projectors are applied in real space on slabs. Structures were converged on r²SCAN+rVV10's own forces, to 0.03 eV/Å unless a doubt says otherwise, by our optimiser, in which a learned potential only chooses the next point. Each energy is then a single point from a fresh start, with its total moment held at a whole number. Where a closed shell on a slab had orbitals that polarise easily, or a narrow gap, a start with opposed moments was tried too, and a triplet if that won, if the gap was narrow or, in r²SCAN+rVV10, if one atom had filled and empty levels close together. A molecule with a small gap was tried at other total moments. Other methods began from r²SCAN+rVV10's moments, and on a slab kept an open shell's total. The lowest state is given, and that search can miss a lower one. The values in HSE06-D3(BJ), rev-vdW-DF2 and RPBE are such single points on r²SCAN+rVV10's structures, and not those methods' own minima or saddles. RPBE has no dispersion term, so can put a state that dispersion binds, as it does a large adsorbed molecule, far too high. Short launches in RPBE start each run, seed its spins, and print the charges of r²SCAN+rVV10's orbitals, which they then hold still. Their energies and forces, of which VASP can warn, aren't used.", "search": "Paths were searched with the potential PET-MAD (PET-MAD-S 1.6, learned from r²SCAN without spin), with D3(BJ) added. From 26 choices of reacting atoms it relaxed 224 poses with the bonds half made, tried to climb from 32 of them to saddles, and drove the bonds from 20 other starts, and found 46 paths, repeats included. The choices were of these sorts: at an OH bonded to two Hf, with that group's own hydrogen; at an OH bonded to two Hf, with the proton of a neighbour, an OH bonded to two Hf; at an O atom bonded to three Hf, with the proton of a neighbour, an OH bonded to two Hf; at an O atom bonded to two Hf, with the proton of a neighbour, an OH bonded to two Hf; with the proton of an OH bonded to two Hf, the In keeping the bonds that it has. A second learned potential made 173 further searches for saddles. 7 of the lowest paths were then tried in DFT. The record gives one that runs downhill from the gas if there is one, and otherwise the lowest, preferring those without side reactions. Each saddle has a negative curvature in DFT, and was followed down on both sides. A lower path, or another reaction altogether, may exist.", "zero_point_terms": "They are harmonic, from the vibrations of 15 atoms at and around the reacting bonds, with all the others held. Each is for r²SCAN+rVV10's own states, and needn't suit a method whose value is between others. DFT's are from central differences of 0.03 Å, which soften the turning of an X–H, so that a free H₂'s or HF's reads up to about 200i cm⁻¹. "}, "known_errors": ["This sort of step missed our check against measurements. Against 4 measured apparent activation energies, of silanes with silica's OH and of water with Al–CH₃, with zero-point terms added, r²SCAN+rVV10 was off by 0.27 eV on average (31% of their mean size), and too low in 2. On the same structures the error was 0.26 eV (30%) in HSE06-D3(BJ), 0.28 eV (33%) in rev-vdW-DF2, 0.48 eV (56%) in RPBE. Of 5 differences over 0.3 eV between those cases, r²SCAN+rVV10 had the right sign in 3, and was off by 0.45 eV (55%) on average. One reference was measured in supercritical CO₂, and one is our slope through two measured rates. No barrier of a metal precursor, or on a nitride, was checked. As a rough test of energies, one molecule's ligand exchanges in r²SCAN+rVV10 released this share of a whole cycle's measured heat, which includes the film's condensation: 72% for Al₂O₃. These checks, and any counts of repeated searches, are from calculations in our DFT code, another code. On our DFT code's structures for 81 cases, VASP's barriers and energies differed from that code's by a mean 0.016 eV in r²SCAN+rVV10 (1.4% of their mean size), by 0.009 eV or less in HSE06-D3(BJ) and RPBE (under 1%), and by 0.031 eV in rev-vdW-DF2 (3%). In the 38 quickest of 64 cases that were repeated whole, r²SCAN+rVV10's values differed by a median 0.013 eV (1%). But three of those searches ended with another path or site, and had values up to fourfold, or 1.5 eV, apart.", "In 97 random steps of this kind, searched with one potential, a second search with twice the tries found a path more than 0.1 eV lower, or one with no barrier, in 16, where barriers averaged 0.9 eV. Three slower ones hadn't ended, and neither search can find a mechanism that wasn't among its routes.", "In our DFT code, a finer k-mesh moved barriers and reaction energies by under 0.01 eV on average (under 1%), and by 0.17 eV at most.", "Energies are electronic ones, extrapolated to no smearing, with no zero-point, thermal or entropy terms and no spin–orbit coupling. They hold for this slab and coverage, and the slab's size wasn't varied for this case."], "reacting_bonds": {"site_and_mechanism": "with the proton of an OH bonded to two Hf, the In keeping the bonds that it has", "bonds_to_form": ["H119–C121"], "bonds_to_break": ["O114–H119", "In120–C121"]}, "outcome": "One saddle was found on the path.", "values": [{"quantity": "barrier", "definition": "The energy of the saddle less that of the surface before the step.", "eV": {"r²SCAN+rVV10": 1.15, "HSE06-D3(BJ)": 1.2, "rev-vdW-DF2": 1.1, "RPBE": 1.06}, "agreement": "The slab's 3 methods with dispersion span 0.10 eV, or 9% of r²SCAN+rVV10's value.", "zero_point_term_to_add_eV": {"r²SCAN+rVV10": -0.15}}, {"quantity": "reverse barrier", "definition": "The energy of the saddle less that of the path's end.", "eV": {"r²SCAN+rVV10": 1.41, "HSE06-D3(BJ)": 1.45, "rev-vdW-DF2": 1.42, "RPBE": 1.58}, "agreement": "The slab's 3 methods with dispersion span 0.04 eV, or 3% of r²SCAN+rVV10's value.", "zero_point_term_to_add_eV": {"r²SCAN+rVV10": -0.11}}, {"quantity": "reaction energy", "definition": "The energy of the products apart less that of the surface before the step. It's negative where the step releases energy. The surface after was relaxed from this path's end, and may not be in its lowest form.", "eV": {"r²SCAN+rVV10": -0.01, "HSE06-D3(BJ)": 0.01, "rev-vdW-DF2": -0.13, "RPBE": -0.68}, "agreement": "The slab's 3 methods with dispersion lie on both sides of zero, and span 0.14 eV.", "zero_point_term_to_add_eV": {"r²SCAN+rVV10": -0.04}}, {"quantity": "reaction energy before anything leaves", "definition": "The energy of the path's end less that of the surface before the step.", "eV": {"r²SCAN+rVV10": -0.25, "HSE06-D3(BJ)": -0.25, "rev-vdW-DF2": -0.32, "RPBE": -0.52}, "agreement": "The slab's 3 methods with dispersion agree on the sign, and span 0.07 eV, or 28% of r²SCAN+rVV10's value. RPBE, without dispersion, has the same sign as r²SCAN+rVV10.", "zero_point_term_to_add_eV": {"r²SCAN+rVV10": -0.03}}, {"quantity": "desorption energy of what leaves", "definition": "The energy of the products apart less that of the path's end. It includes the surface's relaxation afterwards, and no barrier to it was searched for.", "eV": {"r²SCAN+rVV10": 0.25, "HSE06-D3(BJ)": 0.26, "rev-vdW-DF2": 0.2, "RPBE": -0.16}, "agreement": "The slab's 3 methods with dispersion agree on the sign, and span 0.06 eV, or 24% of r²SCAN+rVV10's value. RPBE, without dispersion, has the opposite sign to r²SCAN+rVV10.", "zero_point_term_to_add_eV": {"r²SCAN+rVV10": -0.01}}], "rate_constants": {"about": "log₁₀ of rates in s⁻¹ over one saddle at one site, by harmonic transition-state theory. Each takes its method's energies, and r²SCAN+rVV10's quantum vibrations of the atoms that the zero-point terms cover, with those under 50 cm⁻¹ raised to that. The spread is that of the methods with dispersion. It isn't the whole error, since tunnelling, other paths, anharmonic motion and the other atoms' entropy are left out. None is given where a barrier is too low for the theory, or from a molecule that the method binds by under 3kT. They haven't been checked against measurements, and aren't rates of growth or etching.", "tables": [{"of": "From the surface before the step over the saddle.", "rates": [{"celsius": 100, "log10_per_second": {"r²SCAN+rVV10": 0.1, "HSE06-D3(BJ)": -0.6, "rev-vdW-DF2": 0.8, "RPBE": 1.4}, "spread_in_decades": 1.4}, {"celsius": 200, "log10_per_second": {"r²SCAN+rVV10": 3.0, "HSE06-D3(BJ)": 2.5, "rev-vdW-DF2": 3.6, "RPBE": 4.1}, "spread_in_decades": 1.1}, {"celsius": 300, "log10_per_second": {"r²SCAN+rVV10": 5.0, "HSE06-D3(BJ)": 4.5, "rev-vdW-DF2": 5.4, "RPBE": 5.8}, "spread_in_decades": 0.9}, {"celsius": 400, "log10_per_second": {"r²SCAN+rVV10": 6.3, "HSE06-D3(BJ)": 6.0, "rev-vdW-DF2": 6.7, "RPBE": 7.0}, "spread_in_decades": 0.7}]}, {"of": "Backwards from the path's end over the saddle. The molecule can desorb instead, so this doesn't rank gases by how readily they react.", "rates": [{"celsius": 100, "log10_per_second": {"r²SCAN+rVV10": -6.6, "HSE06-D3(BJ)": -7.1, "rev-vdW-DF2": -6.8, "RPBE": null}, "spread_in_decades": 0.5}, {"celsius": 200, "log10_per_second": {"r²SCAN+rVV10": -3.0, "HSE06-D3(BJ)": -3.4, "rev-vdW-DF2": -3.1, "RPBE": null}, "spread_in_decades": 0.4}, {"celsius": 300, "log10_per_second": {"r²SCAN+rVV10": -0.6, "HSE06-D3(BJ)": -1.0, "rev-vdW-DF2": -0.7, "RPBE": null}, "spread_in_decades": 0.4}, {"celsius": 400, "log10_per_second": {"r²SCAN+rVV10": 1.0, "HSE06-D3(BJ)": 0.7, "rev-vdW-DF2": 0.9, "RPBE": null}, "spread_in_decades": 0.3}]}]}, "notes": ["A separate search over sites and conformers found no product of this equation alone that lies more than 0.05 eV below this path's.", "HSE06-D3(BJ)'s exact exchange is on VASP's coarser grid (PRECFOCK = Fast). "], "states": {"about": "All of these are r²SCAN+rVV10's, unless a key names another method. An atom's number is its place in the cell, and a bonded neighbour is any atom within about 1.3 times the sum of the covalent radii, which at a saddle can be a mere contact. Energies count from the surface before the step, with any arriving gas far away. An imaginary wavenumber is from DFT's curvature along a direction that the optimiser's model gave, so its size is roughly a lower limit. Stiff vibrations are the harmonic ones above 1300 cm⁻¹, of the atoms around the reacting bonds alone. A slab's gap and edges are those of the whole thin slab at its k-points, surface states and underside included, so they aren't the material's own. Where a molecule has no bound empty level, its LUMO is a state of its box. The dipole is the whole cell's, and is positive where its positive end is on top. Bader's charges are from VASP's smooth valence density, in basins that critic2 found, and in tests lay up to 0.23 e from those of our DFT code (about 6% of Si's, and 10% of H's). ", "in_order": [{"state": "the surface before the step", "is": "a minimum", "energy_eV": 0.0, "lengths_Å": {"H119–C121": 2.91, "O114–H119": 0.96, "In120–C121": 2.16}, "bonded_neighbours_Å": {"O114": "H119 0.96, Hf99 2.12, Hf96 2.24, In120 2.55", "H119": "O114 0.96", "In120": "C121 2.16, C125 2.20, O104 2.20, O106 2.22, O114 2.55", "C121": "H123 1.09, H124 1.09, H122 1.09, In120 2.16"}, "bader_charges_e": {"O114": -1.33, "H119": 0.65, "In120": 1.48, "C121": -0.35}, "gap_eV": {"r²SCAN+rVV10": 3.88, "HSE06-D3(BJ)": 4.78}, "band_edges_from_the_vacuum_eV": {"r²SCAN+rVV10": {"highest_filled": -6.11, "lowest_empty": -2.23}, "HSE06-D3(BJ)": {"highest_filled": -6.63, "lowest_empty": -1.85}}, "dipole_e_Å": 0.04}, {"state": "the path's start", "is": "a minimum", "energy_eV": 0.0, "lengths_Å": {"H119–C121": 2.93, "O114–H119": 0.96, "In120–C121": 2.16}}, {"state": "the saddle", "is": "a saddle", "energy_eV": 1.15, "lengths_Å": {"H119–C121": 1.37, "O114–H119": 1.28, "In120–C121": 2.4}, "angles_deg": {"O114–H119–C121": 173, "In120–C121–H119": 60}, "imaginary_wavenumber_per_cm": 1299, "bonded_neighbours_Å": {"O114": "Hf99 2.05, Hf96 2.15, In120 2.40", "H119": "C121 1.37, In120 2.08", "In120": "H119 2.08, O104 2.11, O106 2.12, O114 2.40, C125 2.15, C121 2.40", "C121": "H124 1.09, H123 1.09, H122 1.10, H119 1.37, In120 2.40"}, "bader_charges_e": {"O114": -1.29, "H119": 0.43, "In120": 1.59, "C121": -0.46}, "gap_eV": {"r²SCAN+rVV10": 4.35, "HSE06-D3(BJ)": 5.35}, "dipole_e_Å": 0.26}, {"state": "the path's end", "is": "a minimum", "energy_eV": -0.25, "lengths_Å": {"H119–C121": 1.09, "O114–H119": 3.65, "In120–C121": 4.03}, "bonded_neighbours_Å": {"O114": "Hf99 2.06, Hf96 2.15, In120 2.07", "H119": "C121 1.09", "In120": "O114 2.07, O104 2.10, O106 2.13, C125 2.12", "C121": "H123 1.09, H124 1.09, H122 1.09, H119 1.09"}, "bader_charges_e": {"O114": -1.27, "H119": -0.01, "In120": 1.58, "C121": -0.05}, "gap_eV": {"r²SCAN+rVV10": 4.66, "HSE06-D3(BJ)": 5.79}, "dipole_e_Å": 0.34}, {"state": "the surface after the step", "is": "a minimum", "stiff_vibrations_per_cm": [1446, 1447, 3048, 3150, 3152], "bonded_neighbours_Å": {"O114": "Hf99 2.06, Hf96 2.16, In120 2.07", "In120": "O114 2.07, O104 2.10, O106 2.13, C125 2.12"}, "bader_charges_e": {"O114": -1.27, "In120": 1.58}, "gap_eV": {"r²SCAN+rVV10": 4.65, "HSE06-D3(BJ)": 5.79}, "band_edges_from_the_vacuum_eV": {"r²SCAN+rVV10": {"highest_filled": -6.45, "lowest_empty": -1.8}, "HSE06-D3(BJ)": {"highest_filled": -7.21, "lowest_empty": -1.42}}, "dipole_e_Å": 0.3}, {"state": "the leaving gas", "is": "a molecule of CH₄", "lengths_Å": {"H119–C121": 1.09}, "bonded_neighbours_Å": {"H119": "C121 1.09", "C121": "H123 1.09, H119 1.09, H124 1.09, H122 1.09"}, "bader_charges_e": {"H119": -0.04, "C121": 0.09}, "homo_lumo_gap_eV": {"r²SCAN+rVV10": 9.67, "HSE06-D3(BJ)": 10.16}}]}, "structures": {"about": "Positions in Å of the reacting groups and the atoms that hold them, with the vacuum along +z. The slab is periodic in its plane, so two bonded atoms may be printed a cell apart. The minima and saddles are r²SCAN+rVV10's.", "the path's start": "Hf96 1.60 2.83 15.55; Hf99 3.78 5.39 15.74; O104 0.42 4.30 16.39; O106 2.46 6.48 16.78; O114 2.96 3.89 16.99; H119 3.47 3.22 17.45; In120 1.22 5.30 18.19; C121 1.99 4.11 19.81; H122 1.88 3.05 19.56; H123 1.46 4.32 20.74; H124 3.06 4.32 19.95; C125 -0.25 6.88 18.59", "the saddle": "Hf96 1.64 2.83 15.56; Hf99 3.78 5.35 15.74; O104 0.35 4.28 16.40; O106 2.48 6.55 16.79; O114 2.89 3.92 16.92; H119 2.69 3.81 18.18; In120 1.26 5.31 18.00; C121 2.35 3.80 19.51; H122 3.07 2.97 19.55; H123 1.41 3.39 19.88; H124 2.72 4.56 20.20; C125 -0.09 6.59 19.09", "the path's end": "Hf96 1.65 2.82 15.55; Hf99 3.76 5.35 15.74; O104 0.33 4.30 16.40; O106 2.43 6.54 16.79; O114 2.88 3.93 16.93; H119 0.04 1.98 18.16; In120 1.49 5.05 17.99; C121 -0.37 1.67 19.12; H122 -0.44 0.58 19.13; H123 -1.37 2.09 19.26; H124 0.30 1.99 19.91; C125 0.82 5.39 19.97"}, "run_times": ["search for the lowest product with the learned potential PET-MAD and D3(BJ), 2 runs (128 to 133 atoms): 439 to 497 s each on 16 vCPUs (AMD EPYC).", "first guesses at the step's saddles with the learned potential PET-MAD and D3(BJ), 2 runs (128 to 133 atoms): 524 to 780 s each on 16 vCPUs (AMD EPYC, Intel Xeon).", "relaxations with a learned potential, and not DFT, 2 runs (123 to 128 atoms): 12 to 42 s each on one shared H100.", "checks of the proposed structures with the learned potential PET-MAD and D3(BJ), 3 runs (128 to 133 atoms): 49 to 108 s each on 8 vCPUs (AMD EPYC).", "r²SCAN+rVV10 relaxation in VASP, with the learned potential PET-MAD choosing the steps, 11 runs (120 to 128 atoms): 458 to 1,823 s each on 32 vCPUs (AMD EPYC, Intel Xeon).", "r²SCAN+rVV10 single point in VASP, after a rough start in RPBE, 14 runs (120 to 128 atoms): 286 to 593 s each on 32 vCPUs (AMD EPYC).", "r²SCAN+rVV10 relaxation of a molecule in VASP, with the learned potential PET-MAD choosing the steps, 3 runs (5 to 13 atoms): 111 to 1,842 s each on 8 vCPUs (AMD EPYC).", "r²SCAN+rVV10 single point of a molecule in VASP, after a rough start in RPBE, 3 runs (5 to 13 atoms): 113 to 201 s each on 8 vCPUs (AMD EPYC).", "search for the step's paths with the learned potential PET-MAD and D3(BJ) (128 atoms): 2,977 s on 16 vCPUs (Intel Xeon).", "searches for saddles and their ends with a learned potential, and not DFT, 3 runs (128 atoms): 27 to 238 s each on one shared H100.", "turning groups about their bonds, with no energies: 3 s on 4 vCPUs (Intel Xeon).", "r²SCAN+rVV10 search for saddles and their ends in VASP, with the learned potential PET-MAD choosing the steps (128 atoms): 8,390 s on 32 vCPUs (Intel Xeon).", "rev-vdW-DF2 single point of a molecule in VASP, after a rough start in RPBE (5 atoms): 34 s on 8 vCPUs (AMD EPYC).", "RPBE single point of a molecule in VASP, after a rough start in RPBE (5 atoms): 18 s on 8 vCPUs (AMD EPYC).", "HSE06-D3(BJ) single point of a molecule in VASP, after a rough start in RPBE (5 atoms): 27 s on 8 vCPUs (AMD EPYC).", "rev-vdW-DF2 single point in VASP, after a rough start in RPBE, 4 runs (123 to 128 atoms): 246 to 519 s each on 16 vCPUs (AMD EPYC, Intel Xeon).", "RPBE single point in VASP, after a rough start in RPBE, 4 runs (123 to 128 atoms): 281 to 514 s each on 16 vCPUs (AMD EPYC, Intel Xeon).", "HSE06-D3(BJ) single point in VASP, after a rough start in RPBE, 4 runs (123 to 128 atoms): 697 to 2,154 s each on 32 vCPUs (AMD EPYC, Intel Xeon).", "r²SCAN+rVV10 force constants by finite differences in VASP, 4 runs (123 to 128 atoms): 3,914 to 9,377 s each on 32 vCPUs (AMD EPYC, Intel Xeon).", "r²SCAN+rVV10 force constants by finite differences in VASP (5 atoms): 630 s on 8 vCPUs (AMD EPYC)."]}